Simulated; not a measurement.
{"formula": "Fe5Si", "space_group": "P-3m1", "property": "orbital make-up of the electronic states", "method": {"name": "r²SCAN, with Löwdin's projections of the states", "program": "our DFT code", "known_error": "In our tests on 61 crystals, our DFT code and VASP agreed within 0.05 eV on a centre and 1 point on a share nine times in ten, but another choice of orbitals often changes a share by 10 to 60% of itself, and typically moves a centre by 0.1 eV, or by 0.3 for an early metal's d and 0.7 for a metal's p."}, "notes": ["Our DFT code projects the states on free atoms' orbitals, made orthogonal by Löwdin's method, and our own script averages over energy, so counts and shares are approximate.", "A shell's centre is the mean energy of the middle 80% of its filled states, over all its element's atoms, and its marks are the means around their 10% and 90% points. Its count includes its share of the bonds, so a formally empty shell has one too.", "Energies are from the Fermi level, and states are counted down to −12 eV, or −17 for Si 3p. A shell may have gaps between its marks, so its centre is a mean and needn't be a level. Weight in a distant band can pull a mark far out, and the centre too.", "Densities of states are of both spins, and are converged to about 5%, except beside narrow peaks and in dips. Those at the Fermi level are averaged over about 0.1 eV, so beside a steep edge they take in its tail.", "The rest of the states lies in shells that aren't named, such as most elements' outer s, or in no orbital, as between the atoms. Most metals' empty p shells aren't projected on, so their neighbours' counts and shares take in part of that weight.", "The remaining notes are on the crystal's structure and ground state.", "r²SCAN puts the magnetic metals Cr, Fe and Co too low in energy beside many of their compounds, so one that has been made can seem unstable, most of all where that element is among its competing phases.", "r²SCAN can give a metal moments that are too large, or that the real one lacks, and can choose the wrong order."], "values": {"filled_shells": {"Fe 3d": {"electrons_per_atom": 6.8, "centre_eV": -2.61, "lower_mark_eV": -4.8, "upper_mark_eV": -1.0}, "Si 3p": {"electrons_per_atom": 3.3, "centre_eV": -4.7, "lower_mark_eV": -6.9, "upper_mark_eV": -1.6}}, "states_at_the_fermi_level_per_eV_per_atom": 0.64, "mean_states_per_eV_per_atom_in_ranges_from_the_fermi_level": {"−1.5 to 0 eV": 0.98, "−0.3 to 0 eV": 0.62, "0 to 0.3 eV": 0.63, "0 to 1.5 eV": 0.53}, "shares_at_the_fermi_level_percent": {"Fe 3d": 84, "Si 3p": 5, "the rest": 10}, "states_at_the_fermi_level_per_eV_per_atom_of_its_element": {"Fe 3d": 0.64, "Si 3p": 0.21}}, "structure": {"cell": {"a": 4.006, "c": 4.949}, "sites": [["Fe", "1a", 0, 0, 0], ["Fe", "2d", "1/3", "2/3", 0.1762], ["Fe", "2d", "1/3", "2/3", 0.6751], ["Si", "1b", 0, 0, 0.5]], "relaxed_in": "r²SCAN", "starting_structure": "a calculated one from the Alexandria database"}, "ground_state": {"method": "r²SCAN", "program": "our DFT code", "energy_above_hull_meV_per_atom": 1, "magnetic_order": "ferromagnetic"}, "notes_on_the_results": {"notes": ["Within 1.5 eV of the Fermi level the density of states, per eV and atom and averaged over about 0.1 eV, is highest (1.85) at the lower end of that range. Within 1.5 eV of the Fermi level it is lowest (0.29) at +1.00 eV."]}, "run_times": {"this_property": ["Our DFT code, r²SCAN single point with density of states (6 atoms, 700 k-points, 4,693-point k-mesh for the density of states, spin-polarised): 21 s on 16 vCPUs (AMD EPYC)."]}}